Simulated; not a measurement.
{"formula": "Rb2SrCuF6", "space_group": "I4/mmm", "property": "band gap", "method": {"name": "HSE06, without phonons or spin–orbit coupling", "program": "dft", "known_error": "In our tests on 44 magnetic insulators of 3d metals, HSE06 missed the measured gap, mostly an edge of absorption, by 0.7 eV on average, and was usually too wide."}, "notes": ["Whether the gap is direct is judged in the zone of the magnetic cell, which is twice as large as the crystal's primitive cell and folds its bands.", "Excitations within a partly filled d shell can absorb light far below this gap.", "The remaining notes are on the crystal's structure and ground state.", "r²SCAN can choose the wrong magnetic order, or give one to a crystal that really has none."], "caution": "The crystal's structure or ground state is in some doubt; see the notes after the results.", "values": {"band_gap_eV": 4.59, "gap_type": "direct", "least_direct_gap_eV": 4.59, "sizes_of_the_largest_moments_within_atomic_spheres_μB": {"Cu": 0.84}}, "structure": {"cell": {"a": 6.297, "c": 8.52}, "sites": [["Rb", "4d", 0, 0.5, 0.25], ["Sr", "2a", 0, 0, 0], ["Cu", "2b", 0, 0, 0.5], ["F", "4e", 0, 0, 0.2783], ["F", "8h", 0.2642, 0.2642, 0]], "relaxed_in": "r²SCAN", "starting_structure": "a calculated one from the Alexandria database"}, "ground_state": {"method": "r²SCAN", "program": "dft", "energy_above_hull_meV_per_atom": 68, "band_gap_eV": 1.26, "magnetic_order": "antiferromagnetic", "kind_of_order_is_decided_in_this_method": false}, "notes_on_the_results": {"notes": ["The remaining notes are on the crystal's structure and ground state.", "The magnetic order is undecided, since the lowest states are too close to rank with confidence.", "The gap depends on the order: in r²SCAN and on the same k-points, another state, with a net moment of 1.0 μB per formula unit, has a gap that is 0.17 eV narrower."]}, "run_times": {"this_property": ["HSE06 single point with band energies (20 atoms, 24 k-points, bands at 6 k-points, spin-polarised): 2.1 min on 16 vCPUs (Intel Xeon)."]}}